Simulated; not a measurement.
{"formula": "Sc2ZnAl3", "space_group": "P6_3/mmc", "property": "a calculation that gave no result", "of": {"calculation": "magnetocrystalline anisotropy", "settings": {"functional": "r2SCAN", "self-consistent": false}}, "method": {"name": "magnetocrystalline anisotropy, for the crystal as relaxed in r²SCAN", "program": "dft"}, "caution": "The crystal's structure or ground state is in some doubt; see the notes after the results.", "structure": {"cell": {"a": 5.351, "c": 8.513}, "sites": [["Sc", "4f", "1/3", "2/3", 0.0691], ["Zn", "2a", 0, 0, 0], ["Al", "6h", 0.8297, 0.6594, 0.25]], "relaxed_in": "r²SCAN", "starting_structure": "a calculated one from the Alexandria database"}, "ground_state": {"method": "r²SCAN", "program": "dft", "energy_above_hull_meV_per_atom": 17, "magnetic_order": "ferromagnetic", "kind_of_order_is_decided_in_this_method": false}, "notes_on_the_results": {"notes": ["The anisotropy is not settled, since the spins' response to spin–orbit coupling could not be solved.", "The remaining notes are on the crystal's structure and ground state.", "Another structure of this formula, one built by analogy with a form of Zr₂ZnAl₃, in space group R-3m, lies 15 meV per atom below the crystal.", "The magnetic order is undecided, since the lowest states are too close to rank with confidence. DFT often gives a metal weak moments that the real one lacks, so this one's may not be real."]}, "run_times": {"this_calculation": ["r²SCAN single point with force-theorem magnetic anisotropy, stopped by an error (12 atoms, 245 k-points, spin-polarised): 20 s on 16 vCPUs (AMD EPYC)."]}}